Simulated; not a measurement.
{"formula": "Na2Mg2NiH6", "space_group": "Pnma", "property": "point defect", "of": {"defect": "Mg vacancy"}, "method": {"name": "HSE06 supercell at one k-point, with the atoms held where r²SCAN left them after a search in PBEsol, and corrected for its size", "program": "VASP 6.6.1, with our DFT code for the band gap and the permittivities, and pydefect 0.10.1 for the correction"}, "notes": ["Charges from +2 to −2 were calculated, in a supercell of 88 atoms whose images lie 9.9 Å apart. There, at one mean-value k-point, away from Γ, VASP relaxed 14 defect structures with PBEsol, and then, with r²SCAN, the best at each charge that the defect held. A relaxation stops, often at its first step in the second functional, once it is predicted to gain under 4 meV more in the first or 8 meV in the second, and that gain is counted. One that runs out of steps may have up to 50 meV left. The size correction (after Kumagai and Oba) uses a static permittivity of 8.9 to 15.4 by axis.", "This method has missed carriers that trap themselves on low-spin Co in its oxides, so it may miss one on Ni here, and a level near a band edge may in truth be deeper.", "In such a compound of Ni, HSE06's gap may be too wide as well as too narrow, and the levels' depths err with it.", "The remaining notes are on the crystal's structure and ground state.", "The gap in r²SCAN is typically 20 to 30% too narrow, by our tests."], "values": {"host_band_gap_eV": 2.6, "stable_charges": [0, -1, -2], "transition_levels": [{"charges": "0/-1", "above_valence_band_eV": 0.31, "below_conduction_band_eV": 2.29}, {"charges": "-1/-2", "above_valence_band_eV": 1.3, "below_conduction_band_eV": 1.3}]}, "structure": {"cell": {"a": 11.311, "b": 8.36, "c": 5.345}, "sites": [["Na", "4c", 0.1063, 0.25, 0.0447], ["Na", "4c", 0.3287, 0.25, 0.5648], ["Mg", "8d", 0.1272, 0.5077, 0.5635], ["Ni", "4c", 0.4998, 0.25, 0.9443], ["H", "4c", 0.132, 0.25, 0.4731], ["H", "4c", 0.4088, 0.25, 0.1653], ["H", "8d", 0.0217, 0.6035, 0.2664], ["H", "8d", 0.2234, 0.4843, 0.8711]], "relaxed_in": "r²SCAN", "starting_structure": "a measured one from the Crystallography Open Database"}, "ground_state": {"method": "r²SCAN", "program": "our DFT code", "energy_above_hull_meV_per_atom": 0, "magnetic_order": "none"}, "notes_on_the_results": {"notes": ["VASP then ran HSE06 on three of the defect's structures and on the perfect cell, with the atoms held. Those are the states that were stable in r²SCAN or might become so, and the hybrid hasn't tested any other charge. The valence-band top is the perfect cell's highest level, moved by r²SCAN's step from its k-point to the true top, and the gap of 2.6 eV is HSE06's by our DFT code.", "As the Fermi level rises through the gap, the defect's charge goes from 0 to −1, then −2. (0/−1) lies 0.31 eV above the valence-band top and 2.29 eV below the conduction-band bottom. (−1/−2) lies 1.30 eV above the valence-band top and 1.30 eV below the conduction-band bottom. No positive state was found to be stable in the gap.", "Counting from the valence-band top, the study from r²SCAN's energies, in the same gap, has (0/−1) at 0.63 eV; (−1/−2) at 1.37 eV. Not all of that study's levels are settled.", "At a charge of 0, its 6 nearest H (at first 1.98 to 2.21 Å away) move by 0.1 to 0.4 Å outwards. At a charge of −1, with one unpaired electron and 78% of the atoms' spin on two Ni, its 6 nearest H (at first 1.98 to 2.21 Å away) move by up to 0.3 Å outwards. At a charge of −2, its 6 nearest H (at first 1.98 to 2.21 Å away) move by 0.1 to 0.4 Å outwards."], "on_the_method": {"known_error": "This sort of defect wasn't checked systematically, but donors' levels deeper than 0.1 eV were 0.3 eV from measured ones on average, and anion vacancies' 0.5 eV."}}, "run_times": {"this_property": ["Our DFT code, r²SCAN single point (44 atoms, 24 k-points): 22 s on 4 vCPUs (AMD EPYC).", "Our DFT code, HSE06 single point with band energies (44 atoms, 30 k-points, bands at 3 k-points): 2.3 min on 32 vCPUs (AMD EPYC).", "Our DFT code, r²SCAN single point with band energies (44 atoms, 54 k-points, bands at 4 k-points): 10 s on 16 vCPUs (AMD EPYC).", "Our DFT code, r²SCAN DFPT Γ-point phonons, permittivity and Born charges with their ground state (44 atoms, 36 k-points, further k-points of its own for the field's response): 2.5 min on 16 vCPUs (AMD EPYC).", "pydefect, finite-size charge corrections, 15 runs: 2 to 3 s each on 4 vCPUs (AMD EPYC), summing to 35 s.", "Its runs, timed or not, include those on the perfect crystal, and the semilocal search for the defect's structures."]}}